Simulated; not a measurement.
{"formula": "SrCa3Si2", "space_group": "Pmc2_1", "property": "relaxed structure and formation energy", "method": {"name": "r²SCAN", "program": "dft", "known_error": "On alloys and other crystals with few anions or none in our tests, it missed measured formation enthalpies by 0.05 eV per atom and volumes by 1.5% on average. Its competing phases and elements may have used one too. Put on one zero, their energies agreed within 0.13 meV per atom in nine of ten, but about one magnetic run in fifty ended in another state."}, "notes": ["A learned potential took the relaxation's first steps, and DFT finished it. No distortion of lower symmetry was looked for, except any that an order of spins or orbitals brings, so the crystal may be unstable against one.", "The hull is built from a list of measured and predicted phases of these elements, in the same method. Most of those were relaxed by a learned potential and then loosely by DFT, which in a few left the potential's cell as it was.", "A label such as Ca1 counts that element's sites, in the structure's order.", "The formation energy is relative to fcc Sr (ferromagnetic in r²SCAN, unlike the real metal; the moments lower it by about 8 meV per atom), fcc Ca and diamond Si.", "Our list of phases has no other structure of this formula, so none was compared."], "caution": "Some of these results are doubtful; see the notes after them.", "structure": {"cell": {"a": 4.876, "b": 9.045, "c": 7.881}, "sites": [["Sr", "2a", 0, 0.0704, 0], ["Ca", "2a", 0, 0.3294, 0.3695], ["Ca", "2b", 0.5, 0.1801, 0.6691], ["Ca", "2b", 0.5, 0.4265, 0.043], ["Si", "2a", 0, 0.357, 0.7565], ["Si", "2b", 0.5, 0.1485, 0.28]], "relaxed_in": "r²SCAN", "before_relaxation": {"source": "a calculated one from the Alexandria database", "space_group": "Pmc2_1", "cell": {"a": 4.88, "b": 9.083, "c": 7.865}, "sites": [["Sr", "2a", 0, 0.0704, 0], ["Ca", "2a", 0, 0.3286, 0.369], ["Ca", "2b", 0.5, 0.1813, 0.6701], ["Ca", "2b", 0.5, 0.4267, 0.0429], ["Si", "2a", 0, 0.3581, 0.758], ["Si", "2b", 0.5, 0.1473, 0.2791]]}}, "values": {"formation_energy_eV_per_atom": -0.54, "energy_above_hull_meV_per_atom": 6, "cohesive_energy_eV_per_atom": 3.44, "band_gap_eV": 0.65, "gap_is_direct": true, "least_direct_gap_eV": 0.65, "density_g_per_cm3": 2.52, "volume_Å3_per_atom": 28.97, "magnetic_order": "none", "dimensions_of_bonding": 3, "is_polar": true, "nearest_neighbours_Å": {"Ca–Si": 2.97, "Sr–Si": 3.23}, "neighbours": {"Sr": "5 Si (1 at 3.23, 2 at 3.36 and 2 at 3.59 Å) and 6 Ca at 3.59 to 3.76 Å", "Ca1": "4 Si (1 at 2.97, 2 at 3.02 and 1 at 3.06 Å), 6 Ca (2 at 3.56 and 4 at 3.65 Å) and 2 Sr at 3.74 and 3.76 Å", "Ca2": "4 Si (2 at 3.00, 1 at 3.08 and 1 at 3.10 Å), 4 Sr (2 at 3.59 and 2 at 3.71 Å) and 4 Ca (2 at 3.65 and 2 at 3.69 Å)", "Ca3": "5 Si (1 at 3.13, 2 at 3.38 and 2 at 3.55 Å) and 6 Ca (2 at 3.56, 2 at 3.65 and 2 at 3.69 Å)", "Si1": "8 Ca at 2.97 to 3.55 Å and 1 Sr at 3.23 Å", "Si2": "5 Ca at 3.02 to 3.13 Å and 4 Sr (2 at 3.36 and 2 at 3.59 Å)"}, "lowest_mixture_of_other_formulas": [{"formula": "Ca2Si", "space_group": "Pnma", "share_of_atoms": 0.5, "formation_energy_eV_per_atom": -0.544, "structure_is_from": "the Materials Project"}, {"formula": "SrCaSi", "space_group": "Pnma", "share_of_atoms": 0.5, "formation_energy_eV_per_atom": -0.547, "structure_is_from": "the Materials Project"}], "energy_above_that_mixture_meV_per_atom": 6}, "notes_on_the_results": {"notes": ["With a gap as narrow as this crystal's, r²SCAN can put the wrong valley lowest, as it does in Ge.", "The relaxed crystal is itself among the listed phases, one from Alexandria.", "No moments survive from a start with parallel spins.", "The band gap is direct, at Γ.", "At its size, the gap in r²SCAN is typically 20 to 40% too narrow, by our tests, and can be under half the real one."]}, "run_times": {"relaxation_and_ground_state": ["The learned potential PET-MAD, first guess at the structure, which DFT may not use (12 atoms): 11 s on 4 vCPUs (AMD EPYC).", "r²SCAN single point, 2 runs (12 atoms): 20 s (45 k-points, spin-polarised) and 25 s (120 k-points) on 4 vCPUs (AMD EPYC).", "r²SCAN relaxation (12 atoms, 48 k-points, 4 steps): 32 s on 4 vCPUs (AMD EPYC).", "r²SCAN single point with band energies (12 atoms, 72 k-points, bands at 87 k-points): 15 s on 16 vCPUs (AMD EPYC).", "r²SCAN single point with band energies (12 atoms, 72 k-points, bands at 4 k-points): 21 s on 4 vCPUs (AMD EPYC).", "Together these used 11 vCPU-minutes."]}}